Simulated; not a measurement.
{"formula": "Tl6MgI2Br6", "space_group": "Fm-3m", "property": "refractive index and optical absorption", "method": {"name": "r²SCAN+rVV10 by independent particles, moved to HSE06's gap, without excitons, local fields, phonons or spin–orbit coupling", "program": "dft", "known_error": "In our tests on 54 crystals with direct gaps over 1.2 eV, it missed the refractive index measured below the gap by 3% on average, while Abbe numbers were about a quarter too high, and absorption near the edge was often only half the measured."}, "notes": ["If p, d or f levels of Tl and I form a band edge, spin–orbit coupling mixes them, which can brighten a weak or forbidden transition, though not one that parity forbids.", "The onsets share the error of HSE06's gap. In our tests on ten halides of Tl or Pb, HSE06 without spin–orbit coupling missed the measured gap by 0.3 eV on average, either way.", "In our tests on five halides of Tl or Pb, HSE06's gap with the coupling was 0.4 to 1.0 eV narrower than the measured one.", "The remaining notes are on the crystal's structure and ground state.", "Without spin–orbit coupling, the gap in r²SCAN+rVV10 of a halide of Tl or Pb is typically about 10% too narrow.", "With spin–orbit coupling a gap in r²SCAN+rVV10 is usually too narrow, so it needn't be nearer the real one than the gap without."], "caution": "Some of these results are doubtful; see the notes after them.", "values": {"refractive_index_at_long_wavelengths": 2.12, "electronic_permittivity": 4.48, "refractive_index_at_589_nm": 2.24, "abbe_number": 12, "onset_of_direct_absorption_at_1_per_μm_eV": 3.28, "onset_above_band_gap_eV": 0.13, "onset_of_direct_absorption_at_10_per_μm_eV": 3.83, "direct_absorption_at_589_nm_per_μm": 0, "efficiency_of_an_ideal_solar_cell_0.5_μm_thick_by_direct_absorption_percent": 2.4}, "structure": {"cell": {"a": 13.315}, "sites": [["Tl", "24d", 0, 0.25, 0.25], ["Mg", "4a", 0, 0, 0], ["I", "8c", 0.25, 0.25, 0.25], ["Br", "24e", 0.2056, 0, 0]], "relaxed_in": "r²SCAN+rVV10", "starting_structure": "a calculated one, made by putting other elements into a structure from the Materials Project or the Crystallography Open Database and relaxing it with the learned potential PET-OMat"}, "ground_state": {"method": "r²SCAN+rVV10", "program": "dft", "energy_above_hull_meV_per_atom": 78, "magnetic_order": "none"}, "notes_on_the_results": {"notes": ["Every transition is moved up by 0.41 eV, which makes the least direct gap 3.15 eV, as in HSE06. That is also its band gap.", "The transition across r²SCAN+rVV10's least direct gap, at Γ, is weak: its Kane energy 2|p|²/m is 0.20 eV, as a mean over polarisations. Several states lie at each end, and the Kane energy is summed over those at one end. The first transition at that point whose mean Kane energy is 1 eV or more lies 0.11 eV higher.", "Up to 10 eV, the mean ε₂, smoothed by 0.1 eV, has peaks of 8.7 at 4.8 eV and 3.4 at 8.6 eV.", "Sunlight (AM1.5G) offers 1.2 mA/cm² above the band gap of 3.15 eV, of which a film 500 nm thick on a mirror, with no reflection at its front, absorbs 0.9. With only the radiative loss of a perfect absorber with that gap, a film's efficiency would be 2.4%.", "Spin–orbit coupling, which is left out, narrows the least direct gap by 0.58 eV, and may move the onsets by as much. The Abbe number would be lower, with the edge so near to blue light. A solar cell's efficiency could be far from this one."]}, "run_times": {"this_property": ["HSE06 single point with band energies (15 atoms, 16 k-points, bands at 2 k-points): 40 s on 16 vCPUs (Intel Xeon).", "r²SCAN+rVV10 single point with independent-particle optics (15 atoms, 3×3×3 k-mesh, 181 bands, k·p interpolation between the k-points): 85 s on 4 vCPUs (Intel Xeon).", "r²SCAN+rVV10 single point with independent-particle optics (15 atoms, 3×3×3 k-mesh, 1 k-point for the optics, 39 empty bands): 50 s on 4 vCPUs (Intel Xeon).", "Together these used 20 vCPU-minutes."]}}